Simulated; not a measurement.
{"formula": "Sr2ZnSi2", "space_group": "C2/m", "property": "orbital make-up of the electronic states", "method": {"name": "r²SCAN, with Löwdin's projections of the states", "program": "our DFT code", "known_error": "In our tests on 61 crystals, our DFT code and VASP agreed within 0.05 eV on a centre and 1 point on a share nine times in ten, but another choice of orbitals often changes a share by 10 to 60% of itself, and typically moves a centre by 0.1 eV, or by 0.3 for an early metal's d and 0.7 for a metal's p."}, "notes": ["Our DFT code projects the states on free atoms' orbitals, made orthogonal by Löwdin's method, and our own script averages over energy, so counts and shares are approximate.", "A shell's centre is the mean energy of the middle 80% of its filled states, over all its element's atoms, and its marks are the means around their 10% and 90% points. Its count includes its share of the bonds, so a formally empty shell has one too.", "In our tests against measurement (in arXiv:1505.05245 and arXiv:2007.11150), r²SCAN put the d states of Zn and Cd 1.6 to 3.2 eV too high.", "Energies are from the Fermi level, and states are counted down to −17 eV. A shell may have gaps between its marks, so its centre is a mean and needn't be a level. Weight in a distant band can pull a mark far out, and the centre too.", "Densities of states are of both spins, and are converged to about 5%, except beside narrow peaks and in dips. Those at the Fermi level are averaged over about 0.1 eV, so beside a steep edge they take in its tail.", "The rest of the states lies in shells that aren't named, such as most elements' outer s, or in no orbital, as between the atoms. Most metals' empty p shells aren't projected on, so their neighbours' counts and shares take in part of that weight.", "The empty d shell of Sr is projected on for the shares, and not for the counts.", "The d shell of Sr is wide enough to take in part of the neighbours' states, so its weight at the Fermi level can be too high."], "caution": "The crystal's structure or ground state is in some doubt; see the notes after the results.", "structure": {"cell": {"a": 11.661, "b": 4.39, "c": 10.982, "beta": 115.15}, "sites": [["Sr", "4i", 0.108, 0, 0.4052], ["Sr", "4i", 0.2837, 0, 0.8483], ["Zn", "4i", 0.447, 0, 0.1859], ["Si", "4i", 0.0349, 0, 0.9131], ["Si", "4i", 0.402, 0, 0.3928]], "relaxed_in": "r²SCAN", "starting_structure": "a calculated one from the Alexandria database"}, "values": {"filled_shells": {"Zn 3d": {"electrons_per_atom": 10.0, "centre_eV": -7.67, "lower_mark_eV": -7.9, "upper_mark_eV": -7.4}, "Si 3p": {"electrons_per_atom": 3.8, "centre_eV": -2.32, "lower_mark_eV": -5.5, "upper_mark_eV": -0.8}}, "states_at_the_fermi_level_per_eV_per_atom": 0.29, "mean_states_per_eV_per_atom_in_ranges_from_the_fermi_level": {"−1.5 to 0 eV": 0.45, "−0.3 to 0 eV": 0.28, "0 to 0.3 eV": 0.31, "0 to 1.5 eV": 0.46}, "shares_at_the_fermi_level_percent": {"Sr 4d": 55, "Si 3p": 23, "the rest": 22}, "states_at_the_fermi_level_per_eV_per_atom_of_its_element": {"Sr 4d": 0.4, "Zn 3d": 0.005, "Si 3p": 0.16}}, "ground_state": {"method": "r²SCAN", "program": "our DFT code", "energy_above_hull_meV_per_atom": 70, "magnetic_order": "ferromagnetic"}, "notes_on_the_results": {"notes": ["Within 1.5 eV of the Fermi level the density of states, per eV and atom and averaged over about 0.1 eV, is highest (0.75) at −1.20 eV. It stays above half of that from −1.48 to −0.63 eV. Within 1.5 eV of the Fermi level it is lowest (0.18) at −0.35 eV.", "The remaining notes are on the crystal's structure and ground state.", "DFT often gives a metal weak moments that the real one lacks, so this one's may not be real."]}, "run_times": {"this_property": ["Our DFT code, r²SCAN single point with density of states, 2 runs (10 atoms, 9×9×9 k-mesh, 17×17×17 k-mesh for the density of states, spin-polarised): 3.9 to 4.4 min each on 16 vCPUs (AMD EPYC).", "Of these, the runs added for the analysis of the shells (methods run: r²SCAN) used 71 vCPU-minutes.", "Of these, the runs added for the analysis of the Fermi level (methods run: r²SCAN) used 62 vCPU-minutes.", "A calculation may also rest on runs that weren't added for it."]}}